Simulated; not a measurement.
{"formula": "La6Rh3Te", "space_group": "P2_1/m", "property": "orbital make-up of the electronic states", "method": {"name": "r²SCAN, with Löwdin's projections of the states", "program": "our DFT code", "known_error": "In our tests on 61 crystals, our DFT code and VASP agreed within 0.05 eV on a centre and 1 point on a share nine times in ten, but another choice of orbitals often changes a share by 10 to 60% of itself, and typically moves a centre by 0.1 eV, or by 0.3 for an early metal's d and 0.7 for a metal's p."}, "notes": ["Our DFT code projects the states on free atoms' orbitals, made orthogonal by Löwdin's method, and our own script averages over energy, so counts and shares are approximate.", "A shell's centre is the mean energy of the middle 80% of its filled states, over all its element's atoms, and its marks are the means around their 10% and 90% points. Its count includes its share of the bonds, so a formally empty shell has one too.", "Energies are from the Fermi level, and states are counted down to −12 eV, or −17 for La 5d, Te 5s and Te 5p. A shell may have gaps between its marks, so its centre is a mean and needn't be a level. Weight in a distant band can pull a mark far out, and the centre too.", "Densities of states are of both spins, and are converged to about 5%, except beside narrow peaks and in dips. Those at the Fermi level are averaged over about 0.1 eV, so beside a steep edge they take in its tail.", "The rest of the states lies in shells that aren't named, such as most elements' outer s, or in no orbital, as between the atoms. Most metals' empty p shells aren't projected on, so their neighbours' counts and shares take in part of that weight.", "The d shell of La is wide enough to take in part of the neighbours' states, so its weight in the filled states and at the Fermi level can be too high.", "The f shell of La is empty in the free atom, so its count is mixed in from other states, and its weight in the filled states and at the Fermi level depends much on the projection.", "These states are calculated without spin–orbit coupling, which would split Te 5p."], "values": {"filled_shells": {"La 5d": {"electrons_per_atom": 2.1, "centre_eV": -2.04, "lower_mark_eV": -3.7, "upper_mark_eV": -0.3}, "La 4f": {"electrons_per_atom": 0.2, "centre_eV": -2.25, "lower_mark_eV": -3.2, "upper_mark_eV": -0.4}, "Rh 4d": {"electrons_per_atom": 8.3, "centre_eV": -2.76, "lower_mark_eV": -3.3, "upper_mark_eV": -2.3}, "Te 5s": {"electrons_per_atom": 1.7, "centre_eV": -11.92, "lower_mark_eV": -12.0, "upper_mark_eV": -11.6}, "Te 5p": {"electrons_per_atom": 4.5, "centre_eV": -3.67, "lower_mark_eV": -4.4, "upper_mark_eV": -2.3}}, "states_at_the_fermi_level_per_eV_per_atom": 0.68, "mean_states_per_eV_per_atom_in_ranges_from_the_fermi_level": {"−1.5 to 0 eV": 0.47, "−0.3 to 0 eV": 0.61, "0 to 0.3 eV": 0.78, "0 to 1.5 eV": 1.27}, "shares_at_the_fermi_level_percent": {"La 5d": 69, "La 4f": 7, "Rh 4d": 5, "Te 5p": 1, "the rest": 19}, "states_at_the_fermi_level_per_eV_per_atom_of_its_element": {"La 5d": 0.77, "La 4f": 0.076, "Rh 4d": 0.11, "Te 5s": 0.013, "Te 5p": 0.071}}, "structure": {"cell": {"a": 12.274, "b": 4.253, "c": 12.412, "beta": 108.57}, "sites": [["La", "2e", 0.0345, 0.25, 0.4015], ["La", "2e", 0.1106, 0.25, 0.9563], ["La", "2e", 0.3519, 0.25, 0.5509], ["La", "2e", 0.5751, 0.25, 0.9077], ["La", "2e", 0.7391, 0.25, 0.2214], ["La", "2e", 0.8024, 0.25, 0.741], ["Rh", "2e", 0.0284, 0.25, 0.1667], ["Rh", "2e", 0.3439, 0.25, 0.9224], ["Rh", "2e", 0.8147, 0.25, 0.5017], ["Te", "2e", 0.4338, 0.25, 0.3167]], "relaxed_in": "r²SCAN", "starting_structure": "a calculated one from the Alexandria database"}, "ground_state": {"method": "r²SCAN", "program": "our DFT code", "energy_above_hull_meV_per_atom": 18, "magnetic_order": "none"}, "notes_on_the_results": {"notes": ["Within 1.5 eV of the Fermi level the density of states, per eV and atom and averaged over about 0.1 eV, is highest (1.71) at the upper end of that range. Within 1.5 eV of the Fermi level it is lowest (0.060) at −1.45 eV."]}, "run_times": {"this_property": ["Our DFT code, r²SCAN single point with density of states (20 atoms, 72 k-points, 576-point k-mesh for the density of states): 4.8 min on 16 vCPUs (Intel Xeon)."]}}